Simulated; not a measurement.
{"formula": "SrYIn2", "space_group": "P4/mmm", "property": "orbital make-up of the electronic states", "method": {"name": "r²SCAN, with Löwdin's projections of the states", "program": "our DFT code", "known_error": "In our tests on 61 crystals, our DFT code and VASP agreed within 0.05 eV on a centre and 1 point on a share nine times in ten, but another choice of orbitals often changes a share by 10 to 60% of itself, and typically moves a centre by 0.1 eV, or by 0.3 for an early metal's d and 0.7 for a metal's p."}, "notes": ["Our DFT code projects the states on free atoms' orbitals, made orthogonal by Löwdin's method, and our own script averages over energy, so counts and shares are approximate.", "A shell's centre is the mean energy of the middle 80% of its filled states, over all its element's atoms, and its marks are the means around their 10% and 90% points. Its count includes its share of the bonds, so a formally empty shell has one too.", "Energies are from the Fermi level, and states are counted down to −17 eV. A shell may have gaps between its marks, so its centre is a mean and needn't be a level. Weight in a distant band can pull a mark far out, and the centre too.", "Densities of states are of both spins, and are converged to about 5%, except beside narrow peaks and in dips. Those at the Fermi level are averaged over about 0.1 eV, so beside a steep edge they take in its tail.", "The rest of the states lies in shells that aren't named, such as most elements' outer s, or in no orbital, as between the atoms. Most metals' empty p shells aren't projected on, so their neighbours' counts and shares take in part of that weight.", "The empty d shell of Sr is projected on for the shares, and not for the counts.", "The d shells of Sr and Y are wide enough to take in part of the neighbours' states, so their weight in the filled states and at the Fermi level can be too high.", "These states are calculated without spin–orbit coupling, which would split In 5p."], "caution": "The crystal's structure or ground state is in some doubt; see the notes after the results.", "structure": {"cell": {"a": 5.561, "c": 3.806}, "sites": [["Y", "1a", 0, 0, 0], ["Sr", "1c", 0.5, 0.5, 0], ["In", "2e", 0, 0.5, 0.5]], "relaxed_in": "r²SCAN", "starting_structure": "a guess, made by putting other elements into a known structure and scaling its cell"}, "values": {"filled_shells": {"Y 4d": {"electrons_per_atom": 2.0, "centre_eV": -1.84, "lower_mark_eV": -5.3, "upper_mark_eV": -0.2}, "In 5s": {"electrons_per_atom": 1.4, "centre_eV": -5.48, "lower_mark_eV": -6.7, "upper_mark_eV": -3.0}, "In 5p": {"electrons_per_atom": 2.5, "centre_eV": -1.66, "lower_mark_eV": -4.3, "upper_mark_eV": -0.4}}, "states_at_the_fermi_level_per_eV_per_atom": 0.55, "mean_states_per_eV_per_atom_in_ranges_from_the_fermi_level": {"−1.5 to 0 eV": 0.59, "−0.3 to 0 eV": 0.6, "0 to 0.3 eV": 0.49, "0 to 1.5 eV": 0.77}, "shares_at_the_fermi_level_percent": {"Y 4d": 40, "In 5p": 35, "Sr 4d": 17, "In 5s": 4, "the rest": 4}, "states_at_the_fermi_level_per_eV_per_atom_of_its_element": {"Y 4d": 0.88, "Sr 4d": 0.37, "In 5s": 0.045, "In 5p": 0.38}}, "ground_state": {"method": "r²SCAN", "program": "our DFT code", "energy_above_hull_meV_per_atom": 73, "magnetic_order": "none"}, "notes_on_the_results": {"notes": ["Within 1.5 eV of the Fermi level the density of states, per eV and atom and averaged over about 0.1 eV, is highest (1.39) at +1.45 eV. Within 1.5 eV of the Fermi level it is lowest (0.42) at −0.80 eV.", "The remaining notes are on the crystal's structure and ground state.", "The crystal's relaxation moved far from the starting structure.", "Another structure of this formula, one from Alexandria in space group P4/mmm too but with its atoms arranged differently, lies 55 meV per atom below the crystal."]}, "run_times": {"this_property": ["Our DFT code, r²SCAN single point with density of states, 2 runs (4 atoms, 441 k-points, 2,448-point k-mesh for the density of states): 19 to 20 s each on 4 vCPUs (AMD EPYC).", "Of these, the runs added for the analysis of the shells (methods run: r²SCAN) used 76 vCPU-seconds.", "Of these, the runs added for the analysis of the Fermi level (methods run: r²SCAN) used 80 vCPU-seconds.", "A calculation may also rest on runs that weren't added for it."]}}